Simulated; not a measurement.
{"case": "Bi in place of Ge or Si at the interface of Ge on Si(111)", "method": "The results below are calculated by density functional theory, and not measured. Each follows the name of its functional. The learned potential PET-MAD relaxed 137 starting structures. From its lowest and displacements of the best, r²SCAN in our DFT code (PAW, 500 eV, Gaussian smearing of 0.1 eV) relaxed 20 to 0.02 eV/Å on a shifted 3×3 k-mesh, and gave the listed sites' values on 9×9. The cell keeps the clean superlattice's size. HSE06, also in our DFT code, ran on the whole cell at r²SCAN's structures. Its value is its difference from r²SCAN on 3×3, added to r²SCAN's. Taking that on 2×2 instead moves the energies and shifts that are given by up to 0.01 eV. Band edges are the bulk crystal's in the same functional, placed in the cell by the potential at its atoms. A site has spin only where a moment is given. Nothing has spin–orbit coupling.", "check_against_measurements": "Eight partition energies, of B, P and As between Si or Ge and SiGe and of Be and Zn at junctions on GaAs and InP, were compared with values worked out from measured concentrations, after scaling to the measured alloy where that differed. r²SCAN had the preferred side right in all eight and missed them by 0.05 eV (root mean square), and HSE06 by 0.07 eV, against 0.12 eV for guessing no preference. Arsenic was tested only against Ge, and the values on Si are means over two ordered alloys, of which that with 25% Ge gave P no preference. No measurement tested the segregation energies to the interface itself, the shifts, the offsets, any interstitial, any other dopant or host, or any other sort of junction.", "numerical_checks": "In 13 cases at such junctions, r²SCAN single points in VASP came within 0.02 eV of our DFT code's for one segregation energy each and any shift, and a finer k-mesh moved those by up to 0.02 eV. A longer search found no lower site for that energy. In eight more, with Li, Na, Cu, Br, Tl, Pb, Sc and Cd, r²SCAN in VASP came within 0.03 eV.", "limits": "This is one ordered interface at 0 K, with one dopant atom in each cell. It has no steps, dislocations, vacancies, clusters or second phases, which can dominate a real sample, and nothing tests whether so much of the dopant would dissolve.", "interface": "Calculated figures here are r²SCAN's, unless another method is named. The cell is a coherent (111) superlattice of 28 Å of Si and 30 Å of Ge, in the diamond structure, at r²SCAN's lattice constant of Si (a = 5.444 Å). The Ge is compressed by 4.1% in the plane. The interfaces lie between bilayers. In r²SCAN the clean cell has a gap of only 0.11 eV on a k-mesh through Γ, so a small shift of the bands can move charge between the layers. The atoms and the period were relaxed in r²SCAN from the ideal lattice's sites. No intermixed or stepped interface was tried, and there are no dislocations.", "definitions": "The segregation energy is that of the cell with Bi on the lowest site found at the interface, less that with it on the lowest found in one side's interior, both in place of Ge or Si. It is negative where the dopant prefers the interface, which reaches from about 4.5 Å under the boundary to 3.3 Å over it. The boundary is the height at which Si, below, meets Ge. The energies in sites count from that lowest site at the interface. Every cell is neutral and has one dopant, so in an interior too the dopants form a sheet. Its carriers can pass to the other side, 1 to 2 nm away, so that reference isn't a bulk crystal's at a set Fermi level. The shift is the rise that the dopant gives to the bands of Ge against those of Si, from the electrostatic potential at each side's deep atoms, followed along its slope to the boundary. Only one of the cell's two interfaces is doped. An offset is the edge of Ge less that of Si. Bi was also tried as an interstitial, with DFT only where the potential put that near the lowest. Sites that replace different atoms are compared at the chemical potentials that the crystals Si and Ge set.", "warnings": ["There is no value at a lower density, so how far the results are from a lone dopant's is untested."], "dopant_density_in_1e14_per_cm2": 1.95, "segregation_energy_eV": {"from the interior of Si": {"r2SCAN": 0.01, "HSE06": 0.0}, "from the interior of Ge": {"r2SCAN": -0.19, "HSE06": -0.19}}, "band_offset_shift_eV": {"r2SCAN": null, "HSE06": null}, "lowest_site_at_the_interface": {"relaxed_in": "r2SCAN", "place": "the first atomic layer of Si", "sort": "in place of Si", "height_over_the_boundary_A": -1.1, "neighbours": "3 Si at 2.62 Å and 1 Ge at 2.70 Å", "replaces_atom": 69}, "partition_energy_eV": {"inside Ge less inside Si": {"r2SCAN": 0.19, "HSE06": 0.19}}, "band_offsets_eV": {"r2SCAN": {"clean": {"valence": 0.84, "conduction": 0.27}}, "HSE06": {"clean": {"valence": 0.95, "conduction": 0.35}}}, "sites": [{"relaxed_in": "r2SCAN", "place": "the interior of Si", "sort": "in place of Si", "height_over_the_boundary_A": -14.6, "neighbours": "4 Si at 2.62 to 2.65 Å", "replaces_atom": 33, "counts_as_the_interface": false, "energy_eV": {"r2SCAN": -0.01, "HSE06": 0.0}}, {"relaxed_in": "r2SCAN", "place": "the sixth atomic layer of Si", "sort": "in place of Si", "height_over_the_boundary_A": -8.3, "neighbours": "4 Si at 2.62 to 2.65 Å", "replaces_atom": 49, "counts_as_the_interface": false, "energy_eV": {"r2SCAN": 0.0}}, {"relaxed_in": "r2SCAN", "place": "the third atomic layer of Si", "sort": "in place of Si", "height_over_the_boundary_A": -4.3, "neighbours": "4 Si at 2.62 to 2.65 Å", "replaces_atom": 61, "counts_as_the_interface": true, "energy_eV": {"r2SCAN": 0.02, "HSE06": 0.02}, "band_offset_shift_eV": {"r2SCAN": null, "HSE06": null}}, {"relaxed_in": "r2SCAN", "place": "the second atomic layer of Si", "sort": "in place of Si", "height_over_the_boundary_A": -2.0, "neighbours": "4 Si at 2.62 to 2.66 Å", "replaces_atom": 65, "counts_as_the_interface": true, "energy_eV": {"r2SCAN": 0.06}, "band_offset_shift_eV": {"r2SCAN": null}}, {"relaxed_in": "r2SCAN", "place": "the first atomic layer of Si", "sort": "in place of Si", "height_over_the_boundary_A": -1.1, "neighbours": "3 Si at 2.62 Å and 1 Ge at 2.70 Å", "replaces_atom": 69, "counts_as_the_interface": true, "energy_eV": {"r2SCAN": 0.0, "HSE06": 0.0}, "band_offset_shift_eV": {"r2SCAN": null, "HSE06": null}}, {"relaxed_in": "r2SCAN", "place": "the second atomic layer of Ge", "sort": "in place of Ge", "height_over_the_boundary_A": 2.2, "neighbours": "4 Ge at 2.63 to 2.71 Å", "replaces_atom": 77, "counts_as_the_interface": true, "energy_eV": {"r2SCAN": 0.12}, "band_offset_shift_eV": {"r2SCAN": null}}, {"relaxed_in": "r2SCAN", "place": "the interior of Ge", "sort": "in place of Ge", "height_over_the_boundary_A": 14.4, "neighbours": "4 Ge at 2.63 to 2.72 Å", "replaces_atom": 105, "counts_as_the_interface": false, "energy_eV": {"r2SCAN": 0.19, "HSE06": 0.19}}], "change_in_an_electrons_potential_energy": {"about": "In r²SCAN, with the dopant on that lowest site: the median over the other atoms in slices of 4 Å, against the deep atoms of Si.", "height_over_the_boundary_A": [-27, -22, -17, -14, -10, -6, -2, 2, 6, 10, 14, 18, 22, 26, 29], "eV": [-0.03, 0.0, 0.02, 0.02, 0.0, -0.19, -0.35, -0.41, -0.31, -0.22, -0.17, -0.13, -0.11, -0.08, -0.06]}, "why_null": ["For r²SCAN's shift, HSE06's shift and a shift in sites: the doped cell has a partly filled band or bent bands, so that the shift depends on where it's read."], "structures": {"about": "Cartesian positions in Å, both relaxed in r²SCAN. The doped one has the lowest site at the interface, and began from PET-MAD's relaxed structure. Atoms count from 1.", "cell": [[7.6995, 0.0, 0.0], [-3.8497, 6.668, 0.0], [0.0, 0.0, 58.1917]], "boundary_z": 27.82, "clean": ["Si 0.001 -0.001 0.702", "Si -1.924 3.333 0.703", "Si 3.851 0.000 0.702", "Si 1.926 3.333 0.702", "Si 0.001 2.222 1.483", "Si -1.924 5.556 1.483", "Si 3.851 2.222 1.483", "Si 1.926 5.556 1.483", "Si 0.001 2.222 3.841", "Si -1.924 5.556 3.841", "Si 3.850 2.222 3.841", "Si 1.925 5.556 3.841", "Si 1.926 1.111 4.627", "Si 0.001 4.445 4.627", "Si 5.775 1.111 4.627", "Si 3.850 4.445 4.627", "Si 1.925 1.111 6.984", "Si 0.000 4.445 6.984", "Si 5.774 1.111 6.983", "Si 3.850 4.445 6.983", "Si 0.000 0.000 7.769", "Si -1.925 3.334 7.769", "Si 3.850 0.000 7.769", "Si 1.925 3.334 7.769", "Si -0.001 0.000 10.125", "Si -1.926 3.334 10.125", "Si 3.849 0.000 10.125", "Si 1.924 3.334 10.125", "Si 0.000 2.223 10.910", "Si -1.925 5.557 10.911", "Si 3.849 2.223 10.911", "Si 1.924 5.557 10.911", "Si -0.001 2.223 13.267", "Si -1.926 5.557 13.267", "Si 3.848 2.223 13.267", "Si 1.924 5.557 13.267", "Si 1.924 1.112 14.052", "Si -0.001 4.446 14.052", "Si 5.774 1.112 14.052", "Si 3.849 4.446 14.052", "Si 1.923 1.112 16.409", "Si -0.002 4.446 16.409", "Si 5.773 1.112 16.409", "Si 3.848 4.446 16.409", "Si -0.001 0.001 17.194", "Si -1.926 3.335 17.194", "Si 3.848 0.001 17.194", "Si 1.923 3.335 17.194", "Si -0.002 0.001 19.551", "Si -1.927 3.335 19.551", "Si 3.848 0.001 19.551", "Si 1.923 3.335 19.551", "Si -0.002 2.224 20.336", "Si -1.927 5.558 20.336", "Si 3.848 2.224 20.336", "Si 1.923 5.558 20.336", "Si -0.003 2.224 22.693", "Si -1.928 5.558 22.693", "Si 3.847 2.224 22.693", "Si 1.922 5.558 22.693", "Si 1.922 1.113 23.478", "Si -0.002 4.447 23.478", "Si 5.772 1.113 23.478", "Si 3.847 4.447 23.478", "Si 1.922 1.113 25.837", "Si -0.003 4.447 25.837", "Si 5.772 1.113 25.837", "Si 3.847 4.447 25.837", "Si -0.003 0.001 26.617", "Si -1.927 3.335 26.617", "Si 3.847 0.002 26.617", "Si 1.922 3.335 26.617", "Ge -0.003 0.001 29.015", "Ge -1.927 3.336 29.015", "Ge 3.847 0.002 29.015", "Ge 1.922 3.335 29.015", "Ge -0.002 2.224 29.899", "Ge -1.927 5.558 29.899", "Ge 3.847 2.224 29.899", "Ge 1.922 5.558 29.899", "Ge -0.003 2.223 32.340", "Ge -1.928 5.557 32.340", "Ge 3.847 2.224 32.340", "Ge 1.922 5.558 32.340", "Ge 1.923 1.112 33.221", "Ge -0.002 4.446 33.221", "Ge 5.772 1.112 33.221", "Ge 3.847 4.446 33.221", "Ge 1.923 1.112 35.664", "Ge -0.002 4.446 35.665", "Ge 5.772 1.112 35.664", "Ge 3.847 4.446 35.664", "Ge -0.002 0.001 36.546", "Ge -1.927 3.335 36.546", "Ge 3.848 0.001 36.546", "Ge 1.923 3.334 36.546", "Ge -0.002 0.001 38.989", "Ge -1.926 3.334 38.990", "Ge 3.848 0.000 38.990", "Ge 1.924 3.334 38.990", "Ge -0.001 2.223 39.871", "Ge -1.926 5.557 39.871", "Ge 3.849 2.223 39.871", "Ge 1.924 5.557 39.871", "Ge -0.001 2.222 42.315", "Ge -1.926 5.557 42.315", "Ge 3.849 2.223 42.315", "Ge 1.924 5.556 42.315", "Ge 1.925 1.111 43.196", "Ge -0.001 4.445 43.196", "Ge 5.774 1.111 43.196", "Ge 3.849 4.445 43.196", "Ge 1.925 1.111 45.640", "Ge 0.000 4.445 45.640", "Ge 5.775 1.111 45.640", "Ge 3.850 4.445 45.640", "Ge 0.000 -0.001 46.521", "Ge -1.925 3.333 46.522", "Ge 3.850 -0.001 46.521", "Ge 1.925 3.334 46.522", "Ge 0.001 -0.001 48.965", "Ge -1.924 3.333 48.965", "Ge 3.850 -0.001 48.965", "Ge 1.925 3.333 48.965", "Ge 0.001 2.222 49.847", "Ge -1.924 5.556 49.847", "Ge 3.851 2.221 49.847", "Ge 1.926 5.556 49.847", "Ge 0.001 2.222 52.290", "Ge -1.924 5.556 52.290", "Ge 3.850 2.222 52.290", "Ge 1.926 5.556 52.290", "Ge 1.926 1.110 53.171", "Ge 0.001 4.444 53.171", "Ge 5.776 1.111 53.171", "Ge 3.851 4.444 53.171", "Ge 1.926 1.111 55.612", "Ge 0.001 4.445 55.612", "Ge 5.775 1.111 55.612", "Ge 3.851 4.445 55.612", "Ge 0.001 -0.001 56.497", "Ge -1.924 3.333 56.497", "Ge 3.851 -0.001 56.497", "Ge 1.926 3.333 56.497"], "doped": ["Si 0.015 -0.015 0.630", "Si -1.910 3.319 0.630", "Si 3.865 -0.015 0.630", "Si 1.940 3.319 0.630", "Si 0.015 2.207 1.405", "Si -1.909 5.541 1.405", "Si 3.865 2.207 1.405", "Si 1.940 5.541 1.405", "Si 0.013 2.209 3.760", "Si -1.911 5.542 3.760", "Si 3.863 2.208 3.759", "Si 1.938 5.542 3.760", "Si 1.939 1.097 4.539", "Si 0.014 4.431 4.541", "Si 5.788 1.097 4.539", "Si 3.863 4.431 4.540", "Si 1.937 1.098 6.892", "Si 0.012 4.432 6.893", "Si 5.786 1.098 6.892", "Si 3.861 4.432 6.892", "Si 0.012 -0.013 7.670", "Si -1.913 3.321 7.673", "Si 3.862 -0.013 7.673", "Si 1.937 3.321 7.673", "Si 0.010 -0.012 10.021", "Si -1.915 3.322 10.026", "Si 3.860 -0.012 10.026", "Si 1.935 3.322 10.026", "Si 0.010 2.209 10.803", "Si -1.916 5.545 10.803", "Si 3.860 2.210 10.808", "Si 1.937 5.545 10.803", "Si 0.009 2.209 13.155", "Si -1.917 5.546 13.155", "Si 3.859 2.211 13.162", "Si 1.936 5.546 13.155", "Si 1.934 1.099 13.940", "Si 0.010 4.433 13.926", "Si 5.785 1.099 13.940", "Si 3.860 4.435 13.940", "Si 1.933 1.099 16.294", "Si 0.010 4.434 16.273", "Si 5.785 1.099 16.295", "Si 3.859 4.436 16.294", "Si 0.010 -0.012 17.081", "Si -1.909 3.326 17.063", "Si 3.859 -0.019 17.063", "Si 1.930 3.325 17.063", "Si 0.010 -0.012 19.439", "Si -1.905 3.328 19.413", "Si 3.860 -0.023 19.413", "Si 1.928 3.326 19.413", "Si 0.013 2.214 20.212", "Si -1.911 5.543 20.213", "Si 3.863 2.209 20.145", "Si 1.934 5.542 20.212", "Si 0.015 2.215 22.571", "Si -1.907 5.541 22.574", "Si 3.866 2.207 22.482", "Si 1.935 5.539 22.571", "Si 1.963 1.110 23.309", "Si 0.016 4.431 23.367", "Si 5.773 1.107 23.306", "Si 3.866 4.405 23.309", "Si 2.134 1.209 25.638", "Si 0.017 4.431 25.732", "Si 5.606 1.203 25.637", "Si 3.867 4.206 25.637", "Bi 0.023 -0.020 26.581", "Si -1.891 3.322 26.549", "Si 3.872 -0.030 26.549", "Si 1.928 3.326 26.551", "Ge 0.032 -0.024 29.283", "Ge -1.903 3.306 28.955", "Ge 3.880 -0.012 28.955", "Ge 1.957 3.310 28.956", "Ge 0.028 2.260 29.923", "Ge -1.837 5.500 29.920", "Ge 3.876 2.203 29.864", "Ge 1.901 5.506 29.923", "Ge 0.029 2.227 32.359", "Ge -1.870 5.520 32.356", "Ge 3.878 2.201 32.309", "Ge 1.931 5.522 32.358", "Ge 1.958 1.089 33.199", "Ge 0.031 4.422 33.290", "Ge 5.800 1.091 33.200", "Ge 3.880 4.420 33.200", "Ge 1.957 1.090 35.645", "Ge 0.029 4.423 35.711", "Ge 5.801 1.090 35.645", "Ge 3.879 4.420 35.645", "Ge 0.030 -0.022 36.520", "Ge -1.905 3.306 36.544", "Ge 3.879 -0.011 36.544", "Ge 1.965 3.306 36.544", "Ge 0.028 -0.022 38.963", "Ge -1.903 3.309 38.981", "Ge 3.878 -0.015 38.982", "Ge 1.959 3.309 38.981", "Ge 0.028 2.199 39.848", "Ge -1.898 5.536 39.848", "Ge 3.878 2.201 39.870", "Ge 1.955 5.536 39.848", "Ge 0.026 2.201 42.288", "Ge -1.900 5.536 42.288", "Ge 3.876 2.202 42.304", "Ge 1.952 5.536 42.288", "Ge 1.949 1.089 43.170", "Ge 0.026 4.424 43.163", "Ge 5.803 1.089 43.170", "Ge 3.876 4.427 43.171", "Ge 1.948 1.091 45.609", "Ge 0.024 4.425 45.603", "Ge 5.800 1.091 45.609", "Ge 3.874 4.427 45.609", "Ge 0.024 -0.020 46.488", "Ge -1.900 3.314 46.482", "Ge 3.874 -0.021 46.482", "Ge 1.949 3.314 46.482", "Ge 0.022 -0.019 48.925", "Ge -1.903 3.315 48.922", "Ge 3.872 -0.019 48.922", "Ge 1.946 3.315 48.922", "Ge 0.022 2.204 49.799", "Ge -1.902 5.537 49.799", "Ge 3.872 2.204 49.797", "Ge 1.946 5.537 49.799", "Ge 0.020 2.205 52.238", "Ge -1.905 5.539 52.238", "Ge 3.869 2.205 52.236", "Ge 1.944 5.539 52.238", "Ge 1.945 1.094 53.113", "Ge 0.020 4.428 53.114", "Ge 5.794 1.094 53.113", "Ge 3.870 4.427 53.113", "Ge 1.942 1.095 55.549", "Ge 0.017 4.429 55.549", "Ge 5.792 1.095 55.549", "Ge 3.867 4.429 55.549", "Ge 0.017 -0.016 56.429", "Ge -1.908 3.317 56.429", "Ge 3.867 -0.016 56.429", "Ge 1.942 3.318 56.429"]}, "run_times": ["r²SCAN relaxation in our DFT code, 21 runs (144 atoms): 101 to 337 s each on 16 vCPUs (AMD EPYC).", "search of the dopant's sites with the learned potential PET-MAD (144 atoms): 264 s on 16 vCPUs (Intel Xeon).", "r²SCAN single point in our DFT code, 19 runs (2 to 144 atoms): 4 to 277 s each on 16 vCPUs (AMD EPYC).", "r²SCAN single point in our DFT code, 8 runs (144 atoms): 250 to 513 s each on 32 vCPUs (AMD EPYC).", "HSE06 single point in our DFT code (144 atoms): 297 s on 60 vCPUs (Intel Xeon).", "HSE06 single point in our DFT code, 4 runs (144 atoms): 194 to 382 s each on 32 vCPUs (AMD EPYC).", "HSE06 single point in our DFT code, 7 runs (2 to 144 atoms): 5 to 208 s each on 16 vCPUs (AMD EPYC).", "r²SCAN band edges of a bulk crystal in our DFT code, 4 runs (2 atoms): 3 to 5 s each on 16 vCPUs (AMD EPYC).", "HSE06 band edges of a bulk crystal in our DFT code, 2 runs (2 atoms): 6 to 8 s each on 16 vCPUs (AMD EPYC)."]}